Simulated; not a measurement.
{"formula": "NaMgSbCl6", "space_group": "P-31c", "property": "Mössbauer parameters", "of": {"nucleus": "121Sb"}, "method": {"name": "r²SCAN+rVV10", "program": "dft", "known_error": "In our tests its isomer shifts missed 16 measured ones by 0.5 mm/s on average, and its quadrupole couplings missed 83 measured ones of various elements, three of them Sb's, by 10% in the median."}, "notes": ["The parameters are for atoms at rest. Velocities are for the γ ray of 37.13 keV. The coupling is eQVzz, for the ground level's tabulated quadrupole moment Q of −543 mb (Stone, IAEA, INDC(NDS)-0833, 2021).", "The isomer shift is against InSb, from the density at the nucleus by a straight line that is fitted to the measured shifts of 16 sites. In our tests that line put InSb itself at +0.47 mm/s, and not at zero. How well it ranks similar crystals hasn't been tested.", "Spin–orbit coupling is left out, which can move the gradients at and beside Sb. In our tests it moved some heavy elements' by next to nothing, and Bi's in Bi₂Se₃ by over half.", "The remaining notes are on the crystal's structure and ground state.", "The gap of a halide in r²SCAN+rVV10 is typically 25 to 35% too narrow, by our tests.", "With spin–orbit coupling a gap in r²SCAN+rVV10 is usually too narrow, so it needn't be nearer the real one than the gap without."], "values": {"sites": {"Sb": {"isomer_shift_mm_per_s": -10.94, "quadrupole_coupling_mm_per_s": -0.54, "Vzz_1e21_V_per_m2": 1.23, "asymmetry": 0, "Vzz_axis": "along c"}}}, "structure": {"cell": {"a": 6.594, "c": 12.022}, "sites": [["Na", "2b", 0, 0, 0], ["Mg", "2c", "1/3", "2/3", 0.25], ["Sb", "2d", "2/3", "1/3", 0.25], ["Cl", "12i", 0.0187, 0.3621, 0.1296]], "relaxed_in": "r²SCAN+rVV10", "starting_structure": "a calculated one from the Alexandria database"}, "ground_state": {"method": "r²SCAN+rVV10", "program": "dft", "energy_above_hull_meV_per_atom": 27, "magnetic_order": "none"}, "notes_on_the_results": {"notes": ["By Löwdin's projections, Sb's valence shell holds 1.97 s and 1.91 p electrons, of which the p orbital along the axis of Vzz holds 0.62 electrons, and the two across it 0.64 each on average. These counts move charge from anions to cations, so they compare only between sites with like neighbours, and to about 0.03 electron. In our tests an imbalance of under 0.2 electron followed the gradient poorly. In a few test crystals an s electron was worth about −19 mm/s of shift, and a p electron +1."]}, "run_times": {"this_property": ["r²SCAN+rVV10 single point with electric field gradients (18 atoms, 108 k-points): 11 s on 16 vCPUs (Intel Xeon).", "r²SCAN+rVV10 single point (18 atoms, 108 k-points): 12 s on 16 vCPUs (Intel Xeon).", "Together these used 6.1 vCPU-minutes."]}}